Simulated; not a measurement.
{"material": "amorphous SiO₂/largely crystalline HfO₂ with an oxide layer of 75% Al and 25% Eu", "family": "dipole layers between amorphous silica and largely crystalline hafnia", "design": {"dopant": "Eu", "codopant": "Al", "share": 75}, "added_cations_1e14_per_cm2": {"Al": 5.44, "Eu": 1.81}, "method": "Learned potentials made this structure. NEP89 quenched the two films, and PET-MAD relaxed them, and then, with every mass set to 25 u, melted the middle of the stack at 5000 K, held it at 3200 K for 4.5 ps, cooled it to 1400 K in 9 ps and then to 100 K, and relaxed it. r²SCAN in VASP at 420 eV (PAW, Γ point, dipole correction) then relaxed it for up to 12 steps, towards 0.12 eV/Å. Atoms tagged 0 stayed where the potentials put them, and those tagged 2 moved as one body. A threshold shift is the vacuum step of a blank, which is the same stack with a layer of HfO₂, less this stack's. The learned potential is poor for open 4f shells, so it melted Y in place of Eu, and only the DFT relaxation tells the two apart. There Eu is trivalent, with its 4f electrons held in the core, so their levels are left out of the gap. Our DFT code has no PAW file of Eu, Gd or Yb with 4f in the core, so VASP calculated these cells. The undoped ones are our DFT code's.", "check_against_measurements": "This method missed its check: for six elements, differences between mean shifts were 0.32 V off, where 0.25 was allowed and predicting no change gives 0.44. That supports a large change's direction, and not its size. The other quantities are unchecked. Measured with Al alone, in other stacks: +40 mV for each 10¹⁴/cm² (Suarez-Segovia et al., IEEE Electron Device Letters), and +0.12 V for 0.56 nm of its oxide (Zheng et al., IEEE Transactions on Electron Devices, 2022). No measured shift was compared for Eu.", "limits": "There is no silicon channel, gate metal or fixed charge, and the layer was put at the interface by hand. The potentials have no explicit long-range electrostatics. PET-MAD's energies favour large dipoles more than r²SCAN's do, so it probably exaggerates differences between layers. The slab's free faces can set its gap. The melt's height is fixed by an assumed volume for each oxide, which the added thickness mostly repeats.", "note": "This is one small glass. Its step scatters from glass to glass by 0.6 to 1.2 V, depending on the layer, so only the mean of many is a prediction. A state's shares are of its weight inside VASP's PAW spheres, and another division would give other shares.", "zero_of_the_shifts": "The blank only adds HfO₂ to HfO₂, which should shift nothing, yet its vacuum step lies 0.26 ± 0.05 V from that of the stack with no layer, for an unknown cause. So the zero of these shifts is unsure by about that much, and those from the blank were mostly more negative than the measured ones.", "threshold_shift_of_all_cells_V": {"mean": 0.061, "standard_error": 0.088, "cells": 125, "mean_from_the_stack_with_no_layer": 0.329}, "r2SCAN": {"vacuum_step_hafnia_less_silica_eV": -3.111, "slab_gap_eV": 3.331, "highest_filled_state_shares": {"Si": 0.0, "O": 0.99, "Hf": 0.0, "Al": 0.0, "Eu": 0.0}, "lowest_empty_state_shares": {"Si": 0.0, "O": 0.15, "Hf": 0.85, "Al": 0.0, "Eu": 0.0}, "threshold_shift_V": 1.089, "largest_force_left_eV_per_angstrom": 0.078, "dopants": {"Al": {"effective_coordination_number": 3.89, "oxygen_bond_angstrom": 1.752, "share_of_its_oxygens_on_Si": 0.44, "share_of_its_oxygens_on_Hf": 0.39}, "Eu": {"effective_coordination_number": 5.86, "oxygen_bond_angstrom": 2.326, "share_of_its_oxygens_on_Si": 0.38, "share_of_its_oxygens_on_Hf": 0.62}}, "Si_O_Si_bridges": 43, "oxygens_on_one_Si": 10, "O_O_bonds": 0}, "structure_from_the_learned_potentials": {"cell_angstrom": [10.5, 10.5, 29.0], "elements": "Si O Si O Si O Si Si O O O Si O Si O O O Si O O O O Si O Si O O O O Si O O O O O O Si Si Si Si Si O O O O O Si O O O O O O O O O Si O O O Si Si O O O Si O Si O O Si Si O O Hf Hf O O Hf O Hf O O O O Hf Hf O Hf O Hf O O Hf O O O O O Hf O Hf O O O O Hf O O O O Hf O O Hf O O Hf Hf O O Hf O Hf Hf O Hf O O O Hf O O O Hf O O O O O O Hf Hf O Al O O O Al O Eu O O O O Al O Al Al O O O Al Eu", "tags": "01010000111111011111110110011001001011101000011110000010000101001101001012122112212112211222111221112121111122121111221112221212122122122212122211111111111111111111", "positions_angstrom": [[3.743, 9.258, 7.445], [4.651, 5.195, 10.308], [0.996, 9.025, 6.603], [5.732, 1.093, 13.255], [5.669, 6.847, 7.611], [3.729, 0.395, 7.658], [1.188, 6.043, 6.284], [9.689, 3.949, 6.052], [6.77, 9.575, 11.888], [3.249, 7.0, 11.781], [1.042, 7.305, 13.24], [8.682, 1.292, 9.536], [1.489, 5.133, 11.867], [1.452, 3.805, 10.891], [6.398, 7.084, 9.036], [9.141, 9.536, 12.919], [4.746, 5.314, 13.022], [1.188, 7.78, 14.794], [0.312, 4.317, 9.884], [8.848, 10.469, 10.455], [7.46, 5.174, 10.815], [3.305, 1.235, 11.918], [3.985, 4.706, 6.405], [8.048, 6.339, 15.055], [4.243, 0.586, 13.044], [5.349, 4.508, 5.479], [6.988, 3.467, 7.313], [8.456, 2.648, 10.452], [4.328, 9.459, 12.809], [10.188, 5.199, 8.718], [9.614, 4.097, 7.68], [1.095, 0.219, 12.944], [8.946, 6.193, 9.002], [3.477, 3.138, 6.644], [0.984, 2.333, 11.407], [4.702, 2.614, 8.725], [4.582, 6.106, 11.639], [8.351, 9.343, 11.548], [4.526, 3.566, 10.046], [4.295, 1.884, 7.341], [7.337, 3.575, 11.253], [2.595, 9.152, 6.295], [4.532, 5.652, 7.655], [8.241, 4.316, 5.347], [0.747, 9.041, 8.214], [2.922, 3.458, 10.312], [1.669, 6.774, 11.838], [8.327, 7.833, 10.862], [1.191, 7.674, 10.531], [8.18, 1.117, 6.309], [0.695, 7.567, 5.936], [9.844, 1.242, 8.318], [0.072, 10.287, 6.115], [0.232, 5.026, 5.466], [1.695, 10.313, 10.37], [2.716, 5.594, 5.88], [6.854, 4.629, 6.162], [5.634, 1.477, 6.528], [7.288, 1.22, 8.72], [5.806, 3.061, 10.915], [9.772, 1.103, 6.667], [5.698, 8.584, 12.522], [5.046, 8.304, 7.108], [3.22, 8.6, 8.838], [5.85, 8.0, 14.031], [7.7, 6.596, 9.985], [6.85, 6.189, 6.671], [1.716, 8.902, 9.539], [0.929, 5.877, 7.895], [10.278, 2.436, 5.868], [1.71, 0.867, 11.644], [7.044, 1.832, 7.223], [3.688, 3.528, 17.678], [3.097, 3.068, 21.64], [6.679, 1.52, 17.382], [1.848, 6.56, 23.227], [5.951, 4.814, 23.65], [6.025, 8.06, 16.447], [3.315, 10.074, 19.483], [0.702, 4.811, 23.653], [1.849, 3.062, 23.227], [4.266, 1.359, 19.996], [8.346, 3.061, 21.641], [7.147, 10.086, 17.746], [9.829, 1.254, 15.011], [9.76, 8.31, 22.122], [7.098, 3.062, 23.227], [1.561, 2.113, 16.523], [2.954, 2.902, 19.503], [0.704, 8.311, 23.647], [4.511, 8.314, 22.122], [5.626, 10.064, 21.837], [7.163, 1.314, 19.508], [5.224, 4.935, 17.841], [8.988, 2.23, 17.598], [0.704, 1.312, 23.65], [8.345, 6.565, 21.64], [9.675, 1.381, 19.956], [2.822, 4.275, 15.266], [5.732, 8.26, 18.343], [3.145, 4.816, 23.599], [8.302, 6.629, 19.523], [0.374, 6.559, 21.837], [7.346, 2.299, 15.548], [4.366, 8.285, 20.053], [2.723, 7.905, 15.275], [8.372, 10.127, 19.389], [1.107, 3.322, 18.804], [0.376, 3.062, 21.836], [3.095, 10.062, 21.639], [4.167, 6.694, 17.991], [9.761, 4.81, 22.124], [3.99, 4.802, 19.881], [6.673, 3.499, 18.271], [0.4, 1.435, 18.002], [0.35, 9.105, 15.164], [8.396, 1.316, 23.598], [1.847, 10.061, 23.224], [0.302, 8.044, 18.078], [1.944, 0.967, 19.155], [4.967, 3.132, 14.654], [9.761, 1.313, 22.123], [5.953, 1.312, 23.652], [7.097, 6.563, 23.226], [8.346, 2.955, 19.5], [3.146, 8.312, 23.597], [2.948, 6.722, 19.523], [3.145, 1.314, 23.592], [9.73, 8.164, 19.862], [8.392, 4.814, 23.595], [4.511, 4.814, 22.123], [9.123, 4.806, 19.939], [8.396, 8.313, 23.599], [8.345, 10.064, 21.641], [3.454, 2.275, 15.776], [5.625, 3.063, 21.838], [3.096, 6.563, 21.64], [5.954, 8.315, 23.649], [4.879, 1.296, 16.774], [0.372, 10.061, 21.837], [7.227, 8.453, 19.722], [4.513, 1.312, 22.121], [7.099, 10.063, 23.228], [5.624, 6.564, 21.835], [6.472, 2.485, 13.967], [1.905, 8.562, 19.215], [5.409, 5.512, 15.84], [9.204, 6.762, 17.689], [9.348, 5.97, 16.025], [1.362, 6.211, 18.448], [1.382, 4.554, 16.864], [6.552, 6.231, 18.68], [0.518, 6.648, 15.861], [5.676, 7.3, 11.545], [10.079, 9.999, 18.055], [10.26, 10.37, 14.01], [3.488, 0.658, 14.533], [9.094, 2.601, 15.747], [4.367, 4.767, 14.578], [4.213, 9.537, 17.796], [7.478, 3.366, 12.855], [9.794, 4.24, 16.041], [6.478, 6.887, 15.238], [4.331, 9.199, 15.464]]}, "structure_after_r2SCAN": {"cell_angstrom": [10.5, 10.5, 29.0], "elements": "Si O Si O Si O Si Si O O O Si O Si O O O Si O O O O Si O Si O O O O Si O O O O O O Si Si Si Si Si O O O O O Si O O O O O O O O O Si O O O Si Si O O O Si O Si O O Si Si O O Hf Hf O O Hf O Hf O O O O Hf Hf O Hf O Hf O O Hf O O O O O Hf O Hf O O O O Hf O O O O Hf O O Hf O O Hf Hf O O Hf O Hf Hf O Hf O O O Hf O O O Hf O O O O O O Hf Hf O Al O O O Al O Eu O O O O Al O Al Al O O O Al Eu", "tags": "01010000111111011111110110011001001011101000011110000010000101001101001012122112212112211222111221112121111122121111221112221212122122122212122211111111111111111111", "positions_angstrom": [[3.743, 9.258, 7.445], [4.689, 5.174, 10.199], [0.996, 9.025, 6.603], [5.821, 1.008, 13.138], [5.669, 6.847, 7.611], [3.729, 0.395, 7.658], [1.188, 6.043, 6.284], [9.689, 3.949, 6.052], [6.86, 9.562, 11.825], [3.27, 6.94, 11.689], [1.085, 7.34, 13.127], [8.694, 1.292, 9.518], [1.471, 5.107, 11.866], [1.456, 3.775, 10.888], [6.398, 7.084, 9.036], [9.242, 9.473, 12.888], [4.864, 5.302, 12.883], [1.32, 7.703, 14.676], [0.336, 4.295, 9.867], [8.907, 10.483, 10.454], [7.467, 5.181, 10.808], [3.36, 1.184, 11.814], [3.985, 4.706, 6.405], [8.186, 6.242, 14.758], [4.322, 0.531, 12.909], [5.349, 4.508, 5.479], [6.988, 3.467, 7.313], [8.489, 2.664, 10.406], [4.404, 9.404, 12.677], [10.188, 5.199, 8.718], [9.614, 4.097, 7.68], [1.205, 0.157, 12.946], [8.946, 6.193, 9.002], [3.477, 3.138, 6.644], [1.014, 2.295, 11.422], [4.702, 2.614, 8.725], [4.622, 6.091, 11.513], [8.442, 9.322, 11.511], [4.544, 3.546, 10.038], [4.295, 1.884, 7.341], [7.374, 3.582, 11.205], [2.595, 9.152, 6.295], [4.532, 5.652, 7.655], [8.241, 4.316, 5.347], [0.747, 9.041, 8.214], [2.952, 3.453, 10.369], [1.687, 6.733, 11.748], [8.374, 7.815, 10.846], [1.191, 7.626, 10.462], [8.18, 1.117, 6.309], [0.695, 7.567, 5.936], [9.844, 1.242, 8.318], [0.072, 10.287, 6.115], [0.232, 5.026, 5.466], [1.684, 10.276, 10.36], [2.716, 5.594, 5.88], [6.854, 4.629, 6.162], [5.634, 1.477, 6.528], [7.288, 1.22, 8.72], [5.829, 3.061, 10.921], [9.772, 1.103, 6.667], [5.777, 8.547, 12.38], [5.046, 8.304, 7.108], [3.22, 8.6, 8.838], [5.952, 7.911, 13.863], [7.703, 6.598, 9.969], [6.85, 6.189, 6.671], [1.718, 8.879, 9.515], [0.929, 5.877, 7.895], [10.278, 2.436, 5.868], [1.746, 0.825, 11.617], [7.044, 1.832, 7.223], [3.814, 3.48, 17.445], [3.301, 2.982, 21.357], [6.787, 1.423, 17.216], [2.052, 6.474, 22.943], [6.156, 4.729, 23.367], [6.27, 7.908, 16.261], [3.506, 9.994, 19.21], [0.906, 4.725, 23.37], [2.053, 2.976, 22.943], [4.448, 1.272, 19.744], [8.55, 2.976, 21.357], [7.298, 10.0, 17.536], [9.948, 1.114, 15.011], [9.964, 8.224, 21.839], [7.302, 2.977, 22.944], [1.684, 2.07, 16.299], [3.119, 2.797, 19.238], [0.908, 8.225, 23.363], [4.715, 8.228, 21.839], [5.83, 9.978, 21.554], [7.357, 1.218, 19.293], [5.384, 4.853, 17.664], [9.145, 2.185, 17.404], [0.908, 1.227, 23.366], [8.55, 6.48, 21.356], [9.863, 1.298, 19.706], [2.937, 4.197, 15.034], [5.947, 8.155, 18.122], [3.349, 4.73, 23.315], [8.51, 6.543, 19.254], [0.578, 6.473, 21.554], [7.445, 2.182, 15.399], [4.545, 8.202, 19.802], [2.851, 7.796, 15.148], [8.556, 10.037, 19.138], [1.265, 3.203, 18.626], [0.58, 2.977, 21.553], [3.299, 9.976, 21.355], [4.34, 6.616, 17.754], [9.965, 4.725, 21.84], [4.186, 4.722, 19.625], [6.812, 3.402, 18.082], [0.539, 1.342, 17.748], [0.484, 9.004, 15.183], [8.6, 1.23, 23.315], [2.051, 9.975, 22.94], [0.469, 7.982, 17.757], [2.177, 0.875, 18.775], [5.074, 3.057, 14.486], [9.965, 1.227, 21.839], [6.157, 1.227, 23.368], [7.301, 6.478, 22.942], [8.506, 2.881, 19.25], [3.35, 8.227, 23.314], [3.11, 6.677, 19.252], [3.349, 1.228, 23.308], [9.943, 8.062, 19.594], [8.596, 4.728, 23.312], [4.715, 4.728, 21.84], [9.31, 4.719, 19.678], [8.6, 8.227, 23.315], [8.549, 9.978, 21.358], [3.574, 2.226, 15.593], [5.829, 2.977, 21.555], [3.3, 6.477, 21.356], [6.158, 8.23, 23.366], [4.984, 1.254, 16.626], [0.576, 9.976, 21.553], [7.446, 8.349, 19.482], [4.717, 1.227, 21.838], [7.303, 9.977, 22.944], [5.829, 6.479, 21.552], [6.568, 2.397, 13.835], [2.113, 8.513, 18.845], [5.561, 5.401, 15.663], [9.339, 6.709, 17.412], [9.456, 5.888, 15.767], [1.492, 6.168, 18.257], [1.491, 4.482, 16.659], [6.737, 6.121, 18.477], [0.637, 6.541, 15.667], [5.696, 7.295, 11.39], [10.231, 9.924, 17.841], [10.372, 10.261, 13.987], [3.591, 0.602, 14.403], [9.184, 2.527, 15.575], [4.49, 4.693, 14.406], [4.466, 9.449, 17.584], [7.572, 3.336, 12.798], [9.863, 4.162, 15.806], [6.615, 6.758, 15.006], [4.51, 9.127, 15.285]]}, "run_times": ["melt and quench of 2 cells with the learned potential PET-MAD, 64 runs (164 atoms): 3,118 to 6,490 s each on 4 vCPUs (AMD EPYC).", "r²SCAN relaxation in VASP, 128 runs (164 atoms): 824 to 10,440 s each on 16 vCPUs (AMD EPYC, Intel Xeon).", "HSE06 single point in VASP, 4 runs (164 atoms): 1,146 to 2,116 s each on 16 vCPUs (AMD EPYC)."]}